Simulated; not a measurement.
{"property": "hyperfine couplings of a paramagnetic defect, as ESR and ENDOR would see them", "host": "quartz-type GeO₂", "formula": "GeO2", "defect": "N on a site of O next to Y on a site of Ge", "symbol": "N_O–Y_Ge", "charge": 1, "spin_S": "1/2", "method": "Every coupling is calculated by DFT, and not measured, in the plane-wave PAW program VASP 6.6.1 (a patched build), with the tensors as in Szász, Hornos, Marsman and Gali (Phys. Rev. B 88, 075202). Each is under its method's name: the screened hybrid HSE06; DD-PBE0, an unscreened hybrid with a share of 1/ε∞ = 0.339 of exact exchange (with ε∞ from r²SCAN in our DFT code); the meta-GGA r²SCAN; or the GGA PBEsol. With less exact exchange a trapped carrier tends to spread further. The cell has 126 sites, on r²SCAN's lattice from our DFT code, with the Γ point alone, a cutoff of 400 eV and the PAW files Ge_d_GW, N, O and Y_sv. The starting structure and the spin came from an earlier search over sites, shapes and spins, in r²SCAN and HSE06 in our DFT code. HSE06 relaxed it at that spin, aiming at forces under 0.05 eV/Å. Each method was then made self-consistent at that one structure and spin, from HSE06's orbitals. The contact term includes VASP's perturbative term for the core's polarisation at N and O, which VASP finds with a GGA's potential in every method. It leaves out the frozen core's polarisation at Ge and Y. The calculation is scalar-relativistic, with no spin–orbit coupling, and so has no g shift and no orbital term. It has no vibrations either. Nuclear spins, moments and abundances are from EasySpin's table, after Stone (IAEA INDC(NDS)-0658 and 0650).", "lab_check": "For nuclei other than transition-metal guests' own, the method passed its check against 73 measured couplings of 45 centres: HSE06's median error in a coupling's size was 7%, with 65 within 30%. DD-PBE0's was 7%, r²SCAN's 10% and PBEsol's 19%. HSE06's median error in 16 measured quadrupole couplings' sizes was 8%, and 58 of 71 centres had the point group of their source's model. Signs weren't checked, and many of the measured values were read from abstracts or from others' tables. Another 8 measured centres have no finished calculation.", "known_error": "In tests in HSE06 on a few centres, the largest coupling of the atom with the most spin changed by up to 7% in a cell twice as large (5 centres, in SiC, AlN, Si₃N₄ and HfO₂), by up to 3% with a higher cutoff and finer grids (9 centres), and by under 1% when relaxed further (10). In the first two of those tests, weaker couplings changed by up to 11% and 6%. All of those were at the Γ point. For five more centres in smaller cells of InGaZnO₄, In₂O₃ and ZnO, three of them at a mean-value point, the higher cutoff and finer grids changed none by over 4%. In narrower gaps the spin reaches further, and the errors are larger: for Se⁺ in Si, in PBEsol, 512 sites on a mesh changed the nearest Si's coupling by about 20%, and a weaker one by over a factor of two. Each PAW file was tested on a few small radicals or free ions, against all-electron X2C in PySCF in the same functional, with the coupling's operator by our own code. Each isotope below has VASP's error in a for the worst test with s-like spin, and for the worst with pure p or d spin, whose a comes from polarisation alone, where there was such a test. Those errors are percentages of the all-electron HSE06 value, and a positive one lies on the side away from zero. With p or d spin, much of r²SCAN's and PBEsol's difference from HSE06 in a is this error in the core's treatment, so b and the atoms' spins compare the functionals more fairly. The field gradients weren't tested in that way. Quadrupole couplings of B, Zn, Ga, Ge and In may be somewhat off. Searching 61 defects again, with three times the random moves, found a lower state at 7 of their 183 stable charges (4%).", "definitions": "Couplings are for H = S·A·I, with the state's whole spin S, and include the sign of the isotope's magnetic moment. The isotropic part a is the contact term. The axial part b is half of the dipolar principal value of largest size, so an axial tensor has a + 2b along its axis and a − b across it. At g = 2, 28.0 MHz splits a line by 1 mT. Vzz is the electric field gradient's principal value of largest size, and η is |Vxx − Vyy|/|Vzz|. In the methods other than HSE06, b and Vzz are from the principal values whose axes lie nearest to HSE06's. An atom's spin is the net spin, in electrons, of all the space that is nearer to it than to any other atom, so a vacancy's is shared among its neighbours. The parts by angular momentum are those within its PAW sphere, which misses much of a diffuse orbital and can take in some of a neighbour's. Places are in Å from the defect's middle. They and the axes are in the Cartesian frame of the primitive cell below. A small v is a vacancy.", "notes": ["The search met a lower state, at this charge or another, in which the host had rearranged further or another defect had formed. That state wasn't taken as a start."], "structure_in_HSE06": {"in_words": "One Ge lies between the sites, with 3 O at 1.73 to 1.79 Å and 1 N at 1.89 Å. One N lies 0.76 Å from a 2-fold site of O, with 1 O at 1.33 Å, 1 Ge at 1.89 Å and 1 Y at 2.37 Å. One Y lies between the sites, with 5 O at 2.05 to 2.81 Å and 1 N at 2.37 Å. A 4-fold site of Ge is empty, 2.58 Å from the Ge, 2.47 Å from the N and 1.44 Å from the Y. A 4-fold site of Ge is empty, 1.26 Å from the Ge, 1.28 Å from the N and 3.48 Å from the Y. The two empty sites are 3.16 Å apart. A host's atom between the sites, with an empty site beside it, has sometimes just swung aside, with its bonds whole.", "atoms_as_element_x_y_z_spin": ["Ge -0.10 -0.38 -1.41 0.00", "N 0.98 0.03 0.08 0.69", "Y -0.62 0.87 1.62 0.00", "O 2.21 -0.35 -0.24 0.27", "O -1.74 -0.25 -0.70 0.00", "O 0.30 -2.02 -1.82 0.00", "O 0.49 0.78 -2.58 0.01", "O -1.26 -0.96 2.30 0.01", "O -2.39 1.86 1.30 0.00", "O 1.07 0.61 3.26 0.00"]}, "spin_on_all_atoms_by_element": {"HSE06": {"Ge": 0.0, "N": 0.69, "O": 0.31, "Y": 0.01}, "DD-PBE0": {"Ge": 0.0, "N": 0.7, "O": 0.29, "Y": 0.0}, "r²SCAN": {"Ge": 0.0, "N": 0.68, "O": 0.32, "Y": 0.0}, "PBEsol": {"Ge": 0.01, "N": 0.63, "O": 0.35, "Y": 0.01}}, "isotopes": {"¹⁴N": {"I": "1", "γ/2π_MHz/T": 3.078, "Q_barn": 0.02044, "natural_abundance_percent": 99.632, "tests_on_radicals": {"with s-like spin": {"all_electron_a_in_HSE06_MHz": 127, "VASP's_error_percent": {"HSE06": 2, "r²SCAN": 13, "PBEsol": 5}}, "with pure p spin": {"all_electron_a_in_HSE06_MHz": 26.2, "VASP's_error_percent": {"HSE06": 6, "r²SCAN": 67, "PBEsol": 22}}, "VASP's_error_in_b_in_HSE06_percent": 3}}, "⁷³Ge": {"I": "9/2", "γ/2π_MHz/T": -1.49, "Q_barn": -0.19, "natural_abundance_percent": 7.73, "tests_on_radicals": {"with s-like spin": {"all_electron_a_in_HSE06_MHz": -209, "VASP's_error_percent": {"HSE06": -3, "r²SCAN": -4, "PBEsol": 0}}, "with pure p spin": {"all_electron_a_in_HSE06_MHz": -60.2, "VASP's_error_percent": {"HSE06": -12, "r²SCAN": -18, "PBEsol": 1}}, "VASP's_error_in_b_in_HSE06_percent": -1}}, "⁸⁹Y": {"I": "1/2", "γ/2π_MHz/T": -2.095, "natural_abundance_percent": 100.0, "tests_on_radicals": {"with pure d spin": "none", "with s-like spin": {"all_electron_a_in_HSE06_MHz": -782, "VASP's_error_percent": {"HSE06": 3, "r²SCAN": 4, "PBEsol": 3}}, "VASP's_error_in_b_in_HSE06_percent": 8}}, "¹⁷O": {"I": "5/2", "γ/2π_MHz/T": -5.774, "Q_barn": -0.0256, "natural_abundance_percent": 0.038, "tests_on_radicals": {"with s-like spin": {"all_electron_a_in_HSE06_MHz": -275, "VASP's_error_percent": {"HSE06": 3, "r²SCAN": 15, "PBEsol": 6}}, "with pure p spin": {"all_electron_a_in_HSE06_MHz": -58.8, "VASP's_error_percent": {"HSE06": 5, "r²SCAN": 69, "PBEsol": 19}}, "VASP's_error_in_b_in_HSE06_percent": 2}}}, "about_the_shells": "No symmetry was imposed on the runs. The approximate point group has those of the crystal's operations that keep the nearby atoms within 0.07 Å (0.2 Å in a flexible network, if its bonds match), and the main spins and their couplings within 15%, in HSE06 or on a mesh if one was run. Spins and tensors are averaged over it, since the supercell and its k-point often have less symmetry than the defect. Where they split like nuclei by more than that, the group found is too low. A shell is the nuclei of one element that lie about as far from the defect's middle and whose principal values match within about 5% of the largest, by symmetry or by chance. Its values are their mean, and its place, neighbours and axis are those of one of them. Only the defect's own atoms, those with the most spin and the most strongly coupled are given, and none that lies nearly as close to the defect's image in the next cell. The values are for one frozen structure, whose spin can be gathered on fewer atoms than ESR finds. A real centre that hops or tunnels between like distortions shows their average, and one on another of the host's sites may differ.", "approximate_point_group": "C1", "shells": [{"nucleus": "¹⁴N", "count": 1, "role": "the defect's own and the one with the most spin in HSE06", "place_Å": "0.98 0.03 0.08", "neighbours": "1 O at 1.33 Å, 1 Ge at 1.89 Å and 1 Y at 2.37 Å", "spin_on_each_atom": {"HSE06": 0.686, "DD-PBE0": 0.703, "r²SCAN": 0.68, "PBEsol": 0.632}, "spin_in_its_sphere_in_HSE06": {"s": 0.018, "p": 0.447}, "isotropic_a_MHz": {"HSE06": 28.6, "DD-PBE0": 33.0, "r²SCAN": 48.1, "PBEsol": 15.8}, "core's_part_of_a_in_HSE06_MHz": -35.4, "axial_b_MHz": {"HSE06": 35.6, "DD-PBE0": 36.4, "r²SCAN": 36.0, "PBEsol": 32.0}, "principal_values_in_HSE06_MHz": [99.8, -8.31, -5.57], "axis_of_b_in_HSE06": "0.17 0.89 -0.42", "quadrupole_coupling_eQVzz/h_MHz": {"HSE06": -4.47, "DD-PBE0": -4.58, "r²SCAN": -4.46, "PBEsol": -4.03}, "η_in_HSE06": 0.97}, {"nucleus": "⁷³Ge", "count": 1, "role": "the defect's own", "place_Å": "-0.10 -0.38 -1.41", "from_the_nearest_atom_with_the_most_spin_Å": 1.89, "neighbours": "3 O at 1.73 to 1.79 Å and 1 N at 1.89 Å", "spin_on_each_atom": {"HSE06": 0.002, "DD-PBE0": 0.001, "r²SCAN": 0.0, "PBEsol": 0.004}, "spin_in_its_sphere_in_HSE06": {"s": -0.006, "p": -0.007, "d": 0.005}, "isotropic_a_MHz": {"HSE06": 19.0, "DD-PBE0": 20.0, "r²SCAN": 20.4, "PBEsol": 18.3}, "axial_b_MHz": {"HSE06": 0.56, "DD-PBE0": 0.63, "r²SCAN": 0.6, "PBEsol": 0.43}, "principal_values_in_HSE06_MHz": [20.1, 18.8, 18.1], "axis_of_b_in_HSE06": "0.52 0.18 0.84", "quadrupole_coupling_eQVzz/h_MHz": {"HSE06": 27.2, "DD-PBE0": 27.3, "r²SCAN": 26.8, "PBEsol": 26.8}, "η_in_HSE06": 0.78}, {"nucleus": "⁸⁹Y", "count": 1, "role": "the defect's own", "place_Å": "-0.62 0.87 1.62", "from_the_nearest_atom_with_the_most_spin_Å": 2.37, "neighbours": "5 O at 2.05 to 2.81 Å and 1 N at 2.37 Å", "spin_on_each_atom": {"HSE06": 0.005, "DD-PBE0": 0.004, "r²SCAN": 0.004, "PBEsol": 0.008}, "spin_in_its_sphere_in_HSE06": {"s": -0.001, "p": -0.001, "d": 0.001, "f": 0.002}, "isotropic_a_MHz": {"HSE06": 6.79, "DD-PBE0": 7.28, "r²SCAN": 7.92, "PBEsol": 5.33}, "axial_b_MHz": {"HSE06": -0.82, "DD-PBE0": -0.83, "r²SCAN": -0.88, "PBEsol": -0.85}, "principal_values_in_HSE06_MHz": [8.05, 7.17, 5.14], "axis_of_b_in_HSE06": "-0.07 0.92 -0.39"}, {"nucleus": "¹⁷O", "count": 1, "place_Å": "2.21 -0.35 -0.24", "from_the_nearest_atom_with_the_most_spin_Å": 1.33, "neighbours": "1 N at 1.33 Å and 1 Ge at 1.84 Å", "spin_on_each_atom": {"HSE06": 0.269, "DD-PBE0": 0.26, "r²SCAN": 0.27, "PBEsol": 0.29}, "spin_in_its_sphere_in_HSE06": {"s": 0.005, "p": 0.219}, "isotropic_a_MHz": {"HSE06": -30.8, "DD-PBE0": -36.0, "r²SCAN": -43.8, "PBEsol": -13.2}, "core's_part_of_a_in_HSE06_MHz": 40.3, "axial_b_MHz": {"HSE06": -49.3, "DD-PBE0": -48.6, "r²SCAN": -48.7, "PBEsol": -50.0}, "principal_values_in_HSE06_MHz": [-129, 20.5, 16.7], "axis_of_b_in_HSE06": "0.16 0.89 -0.43", "quadrupole_coupling_eQVzz/h_MHz": {"HSE06": -11.5, "DD-PBE0": -11.7, "r²SCAN": -11.4, "PBEsol": -10.6}, "η_in_HSE06": 0.07}, {"nucleus": "¹⁷O", "count": 1, "place_Å": "0.49 0.78 -2.58", "from_the_nearest_atom_with_the_most_spin_Å": 2.81, "neighbours": "2 Ge at 1.75 Å", "spin_on_each_atom": {"HSE06": 0.013, "DD-PBE0": 0.012, "r²SCAN": 0.015, "PBEsol": 0.018}, "spin_in_its_sphere_in_HSE06": {"p": 0.011}, "isotropic_a_MHz": {"HSE06": -2.39, "DD-PBE0": -2.51, "r²SCAN": -2.79, "PBEsol": -2.08}, "core's_part_of_a_in_HSE06_MHz": 1.86, "axial_b_MHz": {"HSE06": -2.6, "DD-PBE0": -2.45, "r²SCAN": -3.1, "PBEsol": -3.22}, "principal_values_in_HSE06_MHz": [-7.59, 0.31, 0.11], "axis_of_b_in_HSE06": "-0.01 0.04 1.00", "quadrupole_coupling_eQVzz/h_MHz": {"HSE06": -9.1, "DD-PBE0": -9.15, "r²SCAN": -8.79, "PBEsol": -8.74}, "η_in_HSE06": 0.27}, {"nucleus": "⁷³Ge", "count": 1, "place_Å": "3.58 0.00 0.93", "from_the_nearest_atom_with_the_most_spin_Å": 2.73, "neighbours": "4 O at 1.70 to 1.84 Å", "spin_on_each_atom": {"HSE06": 0.001, "DD-PBE0": 0.001, "r²SCAN": 0.001, "PBEsol": 0.003}, "spin_in_its_sphere_in_HSE06": {"s": -0.002, "p": -0.002, "d": 0.002}, "isotropic_a_MHz": {"HSE06": 5.5, "DD-PBE0": 5.56, "r²SCAN": 6.91, "PBEsol": 5.83}, "axial_b_MHz": {"HSE06": -0.24, "DD-PBE0": -0.23, "r²SCAN": -0.28, "PBEsol": -0.3}, "principal_values_in_HSE06_MHz": [5.93, 5.54, 5.01], "quadrupole_coupling_eQVzz/h_MHz": {"HSE06": -36.8, "DD-PBE0": -37.8, "r²SCAN": -34.7, "PBEsol": -33.5}, "η_in_HSE06": 0.14}, {"nucleus": "¹⁷O", "count": 1, "place_Å": "-1.74 -0.25 -0.70", "from_the_nearest_atom_with_the_most_spin_Å": 2.85, "neighbours": "2 Ge at 1.79 to 1.81 Å and 1 Y at 2.81 Å", "spin_on_each_atom": {"HSE06": 0.002, "DD-PBE0": 0.001, "r²SCAN": 0.002, "PBEsol": 0.003}, "spin_in_its_sphere_in_HSE06": {"p": 0.001}, "isotropic_a_MHz": {"HSE06": 3.58, "DD-PBE0": 3.75, "r²SCAN": 4.14, "PBEsol": 3.78}, "core's_part_of_a_in_HSE06_MHz": 0.28, "axial_b_MHz": {"HSE06": -0.57, "DD-PBE0": -0.55, "r²SCAN": -0.69, "PBEsol": -0.71}, "principal_values_in_HSE06_MHz": [4.35, 3.95, 2.43], "axis_of_b_in_HSE06": "-0.28 0.81 -0.52", "quadrupole_coupling_eQVzz/h_MHz": {"HSE06": -9.27, "DD-PBE0": -9.31, "r²SCAN": -9.01, "PBEsol": -8.95}, "η_in_HSE06": 0.46}, {"nucleus": "¹⁷O", "count": 1, "place_Å": "-1.26 -0.96 2.30", "from_the_nearest_atom_with_the_most_spin_Å": 3.3, "neighbours": "1 Ge at 1.70 Å and 1 Y at 2.05 Å", "spin_on_each_atom": {"HSE06": 0.009, "DD-PBE0": 0.008, "r²SCAN": 0.012, "PBEsol": 0.015}, "spin_in_its_sphere_in_HSE06": {"p": 0.007}, "isotropic_a_MHz": {"HSE06": -0.84, "DD-PBE0": -0.88, "r²SCAN": -1.6, "PBEsol": -0.72}, "core's_part_of_a_in_HSE06_MHz": 1.25, "axial_b_MHz": {"HSE06": -1.6, "DD-PBE0": -1.47, "r²SCAN": -2.03, "PBEsol": -2.34}, "principal_values_in_HSE06_MHz": [-4.05, 0.84, 0.68], "axis_of_b_in_HSE06": "-0.59 0.22 0.78", "quadrupole_coupling_eQVzz/h_MHz": {"HSE06": -5.9, "DD-PBE0": -5.93, "r²SCAN": -5.7, "PBEsol": -5.65}, "η_in_HSE06": 0.07}], "agreement_between_methods": {"about": "Each is against HSE06. The overlap is 1 − Σ|s − s′|/Σ(|s| + |s′|) over all atoms, and is 1 where their spins are the same. The counts and the mean are over the shells above that have a principal value of 5 MHz or more in HSE06, and the mean is of the changes' sizes, in the principal value whose axis lies nearest to that of HSE06's largest.", "DD-PBE0": {"overlap_of_the_atoms'_spins": 0.98, "shells_with_the_same_sign_of_a": "6 of 6", "same_strongest_shell": true, "mean_change_in_the_largest_principal_value_percent": 4}, "r²SCAN": {"overlap_of_the_atoms'_spins": 0.99, "shells_with_the_same_sign_of_a": "6 of 6", "same_strongest_shell": true, "mean_change_in_the_largest_principal_value_percent": 16}, "PBEsol": {"overlap_of_the_atoms'_spins": 0.95, "shells_with_the_same_sign_of_a": "6 of 6", "same_strongest_shell": true, "mean_change_in_the_largest_principal_value_percent": 12}}, "host_crystal": {"space_group": "P3_121", "primitive_cell_Å": ["4.9873 0.0000 0.0000", "-2.4936 4.3191 0.0000", "0.0000 0.0000 5.6746"], "supercell_matrix": [[0, 1, -2], [2, -1, 0], [-3, -2, 0]], "nearest_image_Å": 12.4}, "run_times": ["a rough start in PBEsol or PBEsol+U, an HSE06 relaxation, and the couplings in HSE06 and then in the three other methods, in VASP (126 atoms): 9,497 s on 16 vCPUs (AMD EPYC)."]}